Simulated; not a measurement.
{"step": "Ru(acac)2(CO)2* + H* → Ru(acac)(CO)2* + Hacac*", "covered_by": "H*, 18 in the cell, or 11.2 a nm²", "abbreviations": {"Hacac": "acetylacetone (enol), C5H8O2", "acac": "acetylacetonate, C5H7O2"}, "face": "RuAl(100)", "about": "Part of a network of reactions for the thermal atomic layer deposition of RuAl on itself. The slab was cut from the crystal at rev-vdW-DF2's lattice (a = 2.993 Å), and is 8.8 Å thick, with its lowest 57% of atoms held and Al outermost. In rev-vdW-DF2 it had the lowest surface energy of 8 endings of 5 low-index faces that aren't polar, each in its smallest cell, at chemical potentials midway between those of the film's equilibria with its two neighbouring solids. In rev-vdW-DF2's tests of this slab with Cl, CO and an adatom, a finer k-mesh than the energies' moved an energy of adsorption by up to 0.02 eV (0.9%), a wider cell (where the site was the same) by 0.02 eV (0.9%), and more held layers by 0.02 eV (1.2%), where the percentages are of those energies' mean size.", "method": "Plane-wave PAW DFT in our DFT code. rev-vdW-DF2 made the structures and vibrations, from starts that learned potentials proposed, and r²SCAN+rVV10, optB88-vdW and RPBE are single points on those structures. optB88-vdW is close kin to rev-vdW-DF2, so their agreement shows little. RPBE has no dispersion, so it binds large fragments too weakly, to the slab and to each other. A star marks what is adsorbed. Energies are electronic, with no zero-point energy unless they say so. PET-MAD ran with D3 dispersion. The slab is Al72Ru54, with its lowest 72 atoms held, in a cell of 1.61 nm² by 27.5 Å, with a dipole correction. Its k-mesh is 2×2 shifted for structures and 3×3 for energies, which are extrapolated from a Gaussian smearing of 0.2 eV. Each energy had a search for lower electronic states. rev-vdW-DF2's also tested for a magnet, and the other methods have spin only where it found one. In a bond or a structure the slab's atoms are marked (s) and the layer's (l), and z is from the slab's highest atom under the layer alone. Atoms count as bonded within 1.22 times the sum of their covalent radii plus 0.1 Å, and hollows of different stacking aren't told apart. Wavenumbers are with the slab held still, so by the reduced mass the stretch of a bond to one of its atoms is too low, by up to about half where that atom is much the lighter. The layer is held still too, so the stretch of a heavy atom's bond to one of its light atoms can be several times too low. The layer's copies are spectators, and whatever the equation names is added to them. Every structure has that same count, which stay whole on the slab but are arranged anew, and its energy is taken against the layer alone, as its own search arranged it, which needn't be the lowest way. What is added can squeeze the spectators into the rest of a small cell, which can cost more than on a wide face at this coverage. Only a metal atom that is added, bare or in a complex, may bond to spectators, and not if one of its ligands is their like. Any other bond to one counts as another species, and so as another step. Whether such a layer would form, or last at a process's temperature, isn't tested here. Each reactant and product is at its lowest found, in a cell of its own with the whole layer. But Ru(acac)2(CO)2* was sought by landing the free molecule, so a lower form may lie behind a barrier. A path may pass through such a form, and the values still count from the given one.", "the_layer_alone_in_rev-vdW-DF2": {"copies_by_their_bonds": {"H to 1 Ru": 10, "H to 1 Al": 8}}, "search": "The learned potential PET-MAD began 64 scans, tried tops in 32 further arrangements of the spectators, and refined the lowest. Another search began from a low pose of Ru(acac)2(CO)2* that DFT had relaxed. DFT tried only the lowest few paths, and a lower one may exist. Moves between sites, of the spectators too, are taken to be faster than the step.", "known_errors": ["Against 15 barriers of small molecules on Ru, Rh, Ir and NiAl, derived from measurements (three are those of functionals that match molecular beams, one of them RPBE), the mean absolute error was 0.41 eV (46% of the mean size) in rev-vdW-DF2, 0.50 (55%) in r²SCAN+rVV10, 0.35 (39%) in optB88-vdW and 0.16 (18%) in RPBE. On average rev-vdW-DF2 put the 7 from the gas 0.56 eV (77%) too low, the 5 splittings on the surface 0.29 eV (31%) too low and the 3 recombinations 0.28 eV (22%) too high. In rev-vdW-DF2, 29 differences between them of over 0.2 eV (0.87 on average) were 58% off, and 86% had the right sign. So rev-vdW-DF2 missed our pass mark (0.2 eV and 25%, with differences under 50% off and 85% right in sign). RPBE met it. Trends between faces are barely tested. No measured case had a halogen, a precursor or a large ligand, or was on Mo or a silicide.", "In all 26 whole reactions that were checked against tabulated enthalpies (of metal halides, carbonyls and RuO₄), all four methods put the way from the gaseous precursor to the film too far uphill, by a mean 1.6 to 1.9 eV a molecule (47% to 57% of the mean size). Their spread doesn't show this error, and how it's shared among the steps is unknown.", "That check is of clean faces. Among spectators only two values were checked, water's binding among O on Ru and CO's barrier to burning among O on Rh (with 0.44 of a layer, against the measured 0.5), and the mean absolute error was 0.18 eV (20% of the mean size) in rev-vdW-DF2, 0.33 (37%) in r²SCAN+rVV10, 0.18 (21%) in optB88-vdW and 0.27 (30%) in RPBE. These are too few for a pass.", "A lower arrangement may exist. A fragment that is no step's reactant has seldom had such a start.", "Of 161 random states and tops on covered faces, a search twice as long from another seed found one lower by over 0.1 eV for 29 (18%), by 1.12 eV at most, and only a higher one for 25. It found one for 1 of the 2 that had none.", "In 14 random cases with no spin in the narrower cells, VASP's r²SCAN+rVV10 gave the saddles' heights over their two ends within 0.008 eV of this program's on average (1.0% of their mean size), and 0.04 eV at worst."], "outcome": "The top is a saddle that was converged on DFT's forces, with a negative curvature along its mode. DFT relaxations from its two sides gave the structures before and after it. Those could stop at 0.05 eV/Å, so either may be a shelf and no true minimum. It's the highest point of a path of several stages, not all of which DFT followed.", "top_above_the_reactants_eV": {"covered": {"rev-vdW-DF2": 2.21, "r²SCAN+rVV10": 2.16, "optB88-vdW": 2.36, "RPBE": 2.2, "range": "0.20 eV, 9% of their mean size (0.20 eV without RPBE)"}, "clean": {"rev-vdW-DF2": 1.32, "r²SCAN+rVV10": 1.19, "optB88-vdW": 1.48, "RPBE": 1.44}}, "rates": {"about": "By transition-state theory, at kT/h over the highest in free energy of the top and the two sides, with no tunnelling, diffusion or count of equivalent paths. Where two fragments meet, a constant is per site, and is to be multiplied by both coverages. The adsorbate's atoms vibrate harmonically on a rigid slab, with imaginary modes and those under 50 cm⁻¹ raised to that, which understates the entropy of what is loosely bound. They leave out the layer's own vibrations and the entropy of its arrangements. The products apart have no energy here, so no rise to them is counted.", "°C": [200, 300, 400], "forward": {"rev-vdW-DF2_zero_point_change_to_the_top_eV": -0.07, "rev-vdW-DF2_prefactor_over_the_top_at_300_°C_per_s": "1.5e+13", "log10_rate_constant_per_s": {"rev-vdW-DF2": [-9.8, -5.7, -2.8], "r²SCAN+rVV10": [-9.1, -5.2, -2.4], "optB88-vdW": [-11.3, -7.0, -3.9], "RPBE": [-9.6, -5.5, -2.7], "range": [2.2, 1.8, 1.5], "range_without_RPBE": [2.2, 1.8, 1.5]}}}, "in_rev-vdW-DF2": {"apart": {"Ru(acac)2(CO)2*": "O to 1 Al (×5); C to 1 Al", "H*": "H to 1 Al"}, "along_the_path": {"before": {"eV_against_the_top_on_the_structures_mesh": -2.02, "parting_Ru1–O29_Å": 2.31, "forming_O29–H34_Å": 2.71, "bonded": "O to 1 Al (×5); C to 1 Al (×2); H to 1 Ru"}, "top": {"eV_against_the_top_on_the_structures_mesh": 0.0, "parting_Ru1–O29_Å": 2.4, "forming_O29–H34_Å": 1.35, "bonded": "O to 1 Al (×5); C to 1 Al (×2); H to 2 Al"}, "after": {"eV_against_the_top_on_the_structures_mesh": -1.4, "parting_Ru1–O29_Å": 2.51, "forming_O29–H34_Å": 1.05, "bonded": "O to 1 Al (×5); C to 1 Al"}}, "at_the_top": {"bonds_to_the_slab_Å": {"O7–Al(s)": [1.81], "O15–Al(s)": [1.79], "O21–Al(s)": [1.83], "C22–Al(s)": [2.48], "C24–Al(s)": [2.09], "O29–Al(s)": [1.9], "O31–Al(s)": [2.16], "H34–Al(s)": [1.83, 1.97]}, "own_bonds_Å": {"Ru1–C6": 2.06, "C2–C6": 1.49, "Ru1–O7": 2.16, "C6–O7": 1.37, "Ru1–C8": 2.33, "C6–C8": 1.46, "C8–C10": 1.42, "C10–C11": 1.5, "C10–O15": 1.28, "C16–C20": 1.5, "C20–O21": 1.33, "C20–C22": 1.39, "C22–C24": 1.5, "C24–C25": 1.52, "C24–O29": 1.52, "Ru1–C30": 1.82, "C30–O31": 1.2, "Ru1–C32": 1.86, "C32–O33": 1.16}, "bader_charge_e": -3.28, "bader_charges_e": {"Ru1": 0.85, "C2": 0.04, "C6": 0.47, "O7": -1.31, "C8": -0.15, "C10": 0.79, "C11": 0.01, "O15": -1.36, "C16": 0.01, "C20": 0.6, "O21": -1.33, "C22": -0.28, "C24": -0.17, "C25": 0.02, "O29": -1.14, "C30": 0.78, "O31": -1.27, "C32": 0.89, "O33": -1.11}, "work_function_eV": {"the_layer_alone": 5.0, "with_it": 4.3}, "wavenumbers_cm-1": "1502i 46 48 60 62 79 86 92 105 112 117 126 137 143 157 162 168 176 183 187 202 229 252 259 268 296 320 338 341 357 358 404 419 433 435 451 470 492 504 512 521 527 559 575 597 608 630 640 692 794 823 843 880 890 931 935 977 991 995 998 1010 1011 1025 1054 1129 1174 1189 1229 1245 1333 1340 1344 1352 1355 1398 1403 1404 1416 1417 1421 1424 1427 1434 1459 1486 1524 1741 1979 2903 2904 2920 2948 2963 2967 2985 2986 3001 3027 3035 3035 3051 3079", "to_the_nearest_spectators_Å": ["H17–H(l) 2.20", "O31–H(l) 2.62", "H12–H(l) 2.63"], "structure_Å": "Ru1 0.00 0.00 2.98; C2 -1.91 2.57 3.50; H3 -2.90 2.93 3.17; H4 -1.89 2.59 4.60; H5 -1.13 3.24 3.12; C6 -1.68 1.18 3.00; O7 -1.38 1.01 1.67; C8 -2.25 -0.04 3.59; H9 -2.30 -0.05 4.68; C10 -3.00 -1.05 2.94; C11 -3.48 -2.23 3.72; H12 -4.58 -2.23 3.72; H13 -3.11 -2.23 4.76; H14 -3.17 -3.15 3.20; O15 -3.35 -1.01 1.71; C16 -0.91 -5.66 2.93; H17 -1.72 -6.17 2.39; H18 -1.36 -5.31 3.87; H19 -0.09 -6.35 3.17; C20 -0.43 -4.46 2.16; O21 -1.38 -3.68 1.68; C22 0.93 -4.22 2.01; H23 1.59 -4.95 2.49; C24 1.63 -2.95 1.64; C25 2.63 -2.55 2.73; H26 3.37 -3.35 2.85; H27 2.13 -2.39 3.70; H28 3.17 -1.63 2.45; O29 0.65 -1.79 1.52; C30 1.54 0.81 2.44; O31 2.56 1.19 1.93; C32 0.68 -0.34 4.67; O33 1.07 -0.50 5.76; H34 -0.47 -1.93 0.78; Al(s) -1.49 0.96 -0.13; Al(s) -3.51 -1.05 -0.08; Al(s) -1.52 -3.33 -0.11; Al(s) 0.59 -5.29 -0.20; Al(s) 2.59 -3.15 -0.20; Al(s) 0.78 -1.05 -0.22; Al(s) 2.71 0.98 -0.21; H(l) -3.61 -5.44 1.53; H(l) 2.83 3.15 0.21; H(l) -5.80 -3.17 1.59"}}, "notes": ["Some of the clean face's values are from a cell of another width."], "doubts": ["Some of these results are doubtful; see the notes after them."], "notes_on_the_results": {"doubts": ["Past the top the new bond has formed, but the products are still joined. DFT didn't follow the rest of the way, so the barrier may be too low."]}, "run_times": ["a search for a fragment's layers with the learned potential PET-MAD (164 atoms): 2,407 s on 16 vCPUs (Intel Xeon).", "anneals by molecular dynamics, and relaxations with a learned potential, and not DFT (144 atoms): 67 s on one shared H100.", "relaxations with a learned potential, and not DFT (144 atoms): 1 s on one shared H100.", "rev-vdW-DF2 relaxation of a slab in our DFT code, 4 runs (144 atoms): 61 to 116 s each on 16 vCPUs (AMD EPYC, Intel Xeon).", "rev-vdW-DF2 single point on a slab in our DFT code, with a search for lower electronic states, 4 runs (144 to 178 atoms): 34 to 564 s each on 16 vCPUs (AMD EPYC, Intel Xeon).", "a search for a fragment's poses with the learned potential PET-MAD (159 atoms): 1,944 s on 16 vCPUs (AMD EPYC).", "a search for a step's saddles with the learned potential PET-MAD, 4 runs (160 to 178 atoms): 4,432 to 7,801 s each on 16 vCPUs (AMD EPYC, Intel Xeon).", "a search for a fragment's poses among spectators with the learned potential PET-MAD (177 atoms): 1,093 s on 16 vCPUs (AMD EPYC).", "rev-vdW-DF2 search for a saddle and its ends in our DFT code, with the learned potential PET-MAD choosing the steps, 3 runs (178 atoms): 1,282 to 4,515 s each on 16 vCPUs (AMD EPYC, Intel Xeon).", "r²SCAN+rVV10 single point on a slab in our DFT code, with a search for lower electronic states, 2 runs (144 to 178 atoms): 307 to 454 s each on 16 vCPUs (Intel Xeon).", "optB88-vdW single point on a slab in our DFT code, with a search for lower electronic states, 2 runs (144 to 178 atoms): 129 to 207 s each on 16 vCPUs (Intel Xeon).", "RPBE single point on a slab in our DFT code, with a search for lower electronic states, 2 runs (144 to 178 atoms): 68 to 112 s each on 16 vCPUs (AMD EPYC, Intel Xeon).", "rev-vdW-DF2 force constants of an adsorbate by finite differences in our DFT code, 6 runs (178 atoms): 1,255 to 1,942 s each on 16 vCPUs (AMD EPYC, Intel Xeon)."]}